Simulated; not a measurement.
{"material": "Fm-3m GdSb(100) on P6₃/mmc C(0001)", "family": "joints between two conductors", "design": {"substrate": "C P6_3/mmc", "film": "GdSb", "fit": 1}, "method": "One abrupt interface between two stoichiometric slabs in vacuum, at 0 K, with the film strained to the substrate. Indices are on the axes of each space group's standard setting. Each crystal was relaxed beforehand in r²SCAN+rVV10 in VASP. The learned potential PET-MAD ranked its faces and endings, and with D3 chose the arrangement, and but for magnetic metals and some other magnets set the film's thinning and inner displacements and each slab's far face, which DFT holds as they are. r²SCAN+rVV10 in our DFT code (PAW, 480 eV, dipole correction) relaxed up to 6 Å on each side of the interface, and the same atoms of each slab alone, for up to three pairs of endings. The values are those of the pair with the highest work of separation less the cost of its two cuts, which is the potential's less what the bare slabs gain in DFT.", "check_against_measurements": {"summary": "The works were compared with published values for 30 pairs. The 6 pairs of solid elements, whose values rest on estimated surface energies, were 0.27 J/m² off (root mean square), but the 24 of a metal on a carbide, nitride or boride, mostly measured as liquid drops and then raised by 28% (the median by which the solid metals' calculated surface energies exceed their liquids' measured surface tensions), were 1.3 J/m² too high on average, and their differences hardly beat predicting none (1.15 against 1.26 J/m²). The work functions of 41 faces, nearly all of elements, were 0.31 eV off, and 0.11 eV too low on average. Works between other compounds, and the distance, are unchecked. About a fifth of the library was added after this comparison: most of its magnets, ordered alloys and semimetals, every crystal of over 24 atoms, and those with Pr, Nd or a noble gas.", "properties": {"work of separation": {"bar": "missed, with an error in a change of 1.18 J/m², against a bar of 0.45 and 1.44 for predicting no change", "least_change_taken_as_resolved": "1.45 J/m²"}, "contact potential": {"bar": "missed, with an error in a change of 0.41 eV, against a bar of 0.30 and 0.82 for predicting no change", "least_change_taken_as_resolved": "0.45 eV"}}}, "known_limit": "Where our DFT code holds a lanthanide's 4f shell in the core, it uses pslibrary's PAW files with an added f projector. That projector was set by agreement with VASP, so a repeat in VASP isn't wholly independent.", "warnings": ["The 4f electrons of Gd are held in the core, as for a trivalent atom, by pslibrary's PAW files with an added f projector that was set by agreement with VASP.", "Nothing tests how far the two crystals would react in time, or whether this interface could be grown. Other faces, endings or oxygen contents can give very different values."], "caution": "Some of these results are doubtful; see the notes after them.", "substrate": {"formula": "C", "space_group": "P6_3/mmc", "lattice_lengths_A": [2.456, 2.456, 6.64], "face": "(0001)", "cells_in_the_ending": 1, "outer_planes_before_relaxing": "C₂, C₂ at 3.3 Å", "bare_work_function_eV": 4.33}, "film": {"formula": "GdSb", "space_group": "Fm-3m", "lattice_lengths_A": [6.228, 6.228, 6.228], "face": "(100)", "cells_in_the_ending": 1, "outer_planes_before_relaxing": "GdSb, GdSb at 3.1 Å", "on_the_relaxed_bare_face": "each element's outermost atom lies at a depth of 0.0 Å for Sb and 0.2 Å for Gd", "note": "The lattice lengths are the unstrained crystal's, and the bare levels the strained film's.", "bare_work_function_eV": 4.1}, "fit": "4 cells of GdSb(100) on 15 of C(0001), with [01-1] along [7-5-20], in 78.4 Å² and 152 atoms; the film is strained by +2.5% and −1.4% in the plane and +0.1% along its normal", "values": {"work_of_separation_J_per_m2": 0.33, "shortest_distance_across_A": 3.69, "contact_potential_eV": -0.23}, "standard_errors": {"contact_potential_eV": 0.06}, "definitions": {"work_of_separation_J_per_m2": "The energy to part the interface into two relaxed slabs, with the film still strained.", "shortest_distance_across_A": "The shortest distance between an atom of the substrate and one of the film.", "contact_potential_eV": "The film's work function less the substrate's, on the bare faces that join.", "standard_errors": "Rough allowances for tied endings, a field in a slab, charge in r²SCAN's bands or a semimetal's gap on the k-mesh. They aren't statistical, and leave out the method's own error."}, "search": ["the learned potential PET-MAD, with D3's dispersion, relaxed 32 placings, and has a work of separation of 0.17 J/m² for this one", "C ends, before relaxing and in one cell of its face, in C₂, C₂ at 3.3 Å", "GdSb ends, before relaxing and in one cell of its face, in GdSb, GdSb at 3.1 Å", "the potential has no spin, and was given Y in place of Gd"], "other_endings": [], "bonding": "shortest distance across 3.69 Å (Sb–C, the film's atom first); contacts within 1.17 times their covalent radii and 0.7 Å of both atoms' shortest: none", "structure": {"cell_A": [[-2.456, 8.508, 0.0], [-8.596, -2.127, 0.0], [0.0, 0.0, 38.4]], "symbols": "C C C C C C C C C C C C C C C C C C C C C C C C C C C C C C C C C C C C C C C C C C C C C C C C C C C C C C C C C C C C C C C C C C C C C C C C C C C C C C C C C C C C C C C C C C C C C C C C C C C C C C C C C C C C C C C C C C C C C C C C Gd Sb Gd Sb Gd Sb Gd Sb Gd Sb Gd Sb Gd Sb Gd Sb Gd Sb Gd Sb Gd Sb Gd Sb Gd Sb Gd Sb Gd Sb Gd Sb", "substrate_atoms": 120, "positions_from_the_learned_potential_A": [[-7.39, -0.0, 7.1], [-7.39, 1.41, 7.1], [-7.37, -0.0, 10.6], [-6.15, 0.71, 10.6], [-7.34, 0.0, 14.08], [-7.34, 1.42, 14.09], [-7.32, -0.01, 17.5], [-6.1, 0.7, 17.51], [-8.62, 2.12, 7.1], [-8.62, 3.54, 7.1], [-8.6, 2.12, 10.6], [-7.37, 2.83, 10.6], [-8.57, 2.13, 14.08], [-8.57, 3.55, 14.08], [-8.55, 2.12, 17.51], [-7.32, 2.83, 17.5], [-9.84, 4.25, 7.1], [-9.84, 5.67, 7.1], [-9.83, 4.25, 10.6], [-8.6, 4.96, 10.6], [-9.8, 4.26, 14.08], [-9.8, 5.67, 14.08], [-9.78, 4.24, 17.51], [-8.55, 4.95, 17.52], [-4.93, -0.0, 7.1], [-4.93, 1.41, 7.1], [-4.92, -0.0, 10.6], [-3.69, 0.71, 10.6], [-4.89, 0.0, 14.08], [-4.88, 1.42, 14.08], [-4.87, -0.01, 17.52], [-3.63, 0.7, 17.52], [-6.16, 2.12, 7.1], [-6.16, 3.54, 7.1], [-6.15, 2.12, 10.6], [-4.92, 2.83, 10.6], [-6.11, 2.13, 14.08], [-6.11, 3.55, 14.08], [-6.1, 2.12, 17.51], [-4.86, 2.83, 17.53], [-7.39, 4.25, 7.1], [-7.39, 5.67, 7.1], [-7.37, 4.25, 10.6], [-6.15, 4.96, 10.6], [-7.34, 4.25, 14.08], [-7.34, 5.67, 14.08], [-7.31, 4.25, 17.52], [-6.09, 4.95, 17.54], [-8.62, 6.38, 7.1], [-6.16, -0.71, 7.1], [-8.6, 6.38, 10.6], [-7.37, 7.09, 10.6], [-8.57, 6.38, 14.08], [-6.11, -0.71, 14.09], [-8.55, 6.37, 17.51], [-7.32, 7.08, 17.5], [-2.48, -0.0, 7.1], [-2.48, 1.41, 7.1], [-2.46, -0.0, 10.6], [-1.23, 0.71, 10.6], [-2.43, 0.0, 14.07], [-2.43, 1.42, 14.07], [-2.41, -0.02, 17.53], [-1.18, 0.7, 17.52], [-3.7, 2.12, 7.1], [-3.7, 3.54, 7.1], [-3.69, 2.12, 10.6], [-2.46, 2.83, 10.6], [-3.66, 2.13, 14.07], [-3.65, 3.55, 14.08], [-3.63, 2.12, 17.53], [-2.41, 2.82, 17.53], [-4.93, 4.25, 7.1], [-4.93, 5.67, 7.1], [-4.92, 4.25, 10.6], [-3.69, 4.96, 10.6], [-4.88, 4.26, 14.08], [-4.88, 5.67, 14.08], [-4.87, 4.24, 17.53], [-3.64, 4.95, 17.52], [-6.16, 6.38, 7.1], [-3.7, -0.71, 7.1], [-6.15, 6.38, 10.6], [-4.92, 7.09, 10.6], [-6.11, 6.38, 14.08], [-3.66, -0.71, 14.08], [-6.09, 6.37, 17.52], [-4.86, 7.08, 17.52], [-0.02, -0.0, 7.1], [-8.62, -0.71, 7.1], [-2.46, 8.51, 10.6], [-7.37, -1.42, 10.6], [-11.02, 6.38, 14.08], [-8.57, -0.71, 14.08], [-11.0, 6.37, 17.52], [-7.32, -1.43, 17.52], [-1.25, 2.12, 7.1], [-1.25, 3.54, 7.1], [-1.23, 2.12, 10.6], [-8.6, 0.71, 10.6], [-1.2, 2.13, 14.08], [-1.2, 3.55, 14.08], [-1.18, 2.12, 17.52], [-8.55, 0.7, 17.5], [-2.48, 4.25, 7.1], [-2.48, 5.67, 7.1], [-2.46, 4.25, 10.6], [-9.83, 2.83, 10.6], [-2.43, 4.26, 14.08], [-2.43, 5.67, 14.08], [-2.41, 4.24, 17.52], [-9.77, 2.82, 17.52], [-3.7, 6.38, 7.1], [-3.7, 7.79, 7.1], [-3.69, 6.38, 10.6], [-2.46, 7.09, 10.6], [-3.66, 6.38, 14.08], [-3.66, 7.8, 14.08], [-3.64, 6.37, 17.52], [-2.41, 7.07, 17.52], [-3.83, 1.53, 31.06], [-5.37, -1.13, 31.3], [-5.36, -1.13, 28.15], [-3.83, 1.53, 28.08], [-3.83, 1.53, 24.97], [-5.36, -1.12, 25.1], [-5.38, -1.12, 22.12], [-3.83, 1.53, 21.83], [-5.06, 5.78, 31.06], [-6.59, 3.12, 31.3], [-6.59, 3.12, 28.15], [-5.06, 5.78, 28.08], [-5.05, 5.79, 24.97], [-6.59, 3.13, 25.1], [-6.59, 3.13, 22.12], [-5.06, 5.79, 21.84], [-8.13, 0.47, 31.06], [-1.07, -0.07, 31.3], [-1.06, -0.07, 28.15], [-8.13, 0.47, 28.08], [-8.13, 0.47, 24.97], [-1.07, -0.06, 25.1], [-1.07, -0.07, 22.12], [-8.13, 0.47, 21.83], [-9.36, 4.72, 31.06], [-2.3, 4.19, 31.3], [-2.29, 4.19, 28.15], [-9.36, 4.72, 28.08], [-9.35, 4.72, 24.97], [-2.29, 4.19, 25.1], [-2.3, 4.19, 22.1], [-9.36, 4.72, 21.83]], "relaxed_positions_A": [[-7.39, -0.0, 7.1], [-7.39, 1.41, 7.1], [-7.37, -0.0, 10.6], [-6.15, 0.71, 10.6], [-7.44, 0.02, 13.91], [-7.44, 1.44, 13.92], [-7.35, -0.04, 17.24], [-6.12, 0.67, 17.24], [-8.62, 2.12, 7.1], [-8.62, 3.54, 7.1], [-8.6, 2.12, 10.6], [-7.37, 2.83, 10.6], [-8.67, 2.15, 13.92], [-8.67, 3.56, 13.92], [-8.58, 2.09, 17.24], [-7.35, 2.8, 17.24], [-9.84, 4.25, 7.1], [-9.84, 5.67, 7.1], [-9.83, 4.25, 10.6], [-8.6, 4.96, 10.6], [-9.9, 4.28, 13.92], [-9.9, 5.69, 13.92], [-9.8, 4.21, 17.23], [-8.58, 4.92, 17.23], [-4.93, -0.0, 7.1], [-4.93, 1.41, 7.1], [-4.92, -0.0, 10.6], [-3.69, 0.71, 10.6], [-4.99, 0.02, 13.92], [-4.98, 1.44, 13.92], [-4.89, -0.04, 17.24], [-3.67, 0.67, 17.23], [-6.16, 2.12, 7.1], [-6.16, 3.54, 7.1], [-6.15, 2.12, 10.6], [-4.92, 2.83, 10.6], [-6.21, 2.15, 13.92], [-6.21, 3.57, 13.92], [-6.12, 2.09, 17.24], [-4.89, 2.8, 17.24], [-7.39, 4.25, 7.1], [-7.39, 5.67, 7.1], [-7.37, 4.25, 10.6], [-6.15, 4.96, 10.6], [-7.44, 4.28, 13.92], [-7.44, 5.69, 13.92], [-7.35, 4.22, 17.24], [-6.12, 4.93, 17.23], [-8.62, 6.38, 7.1], [-6.16, -0.71, 7.1], [-8.6, 6.38, 10.6], [-7.37, 7.09, 10.6], [-8.67, 6.4, 13.92], [-6.21, -0.69, 13.92], [-8.58, 6.34, 17.23], [-7.35, 7.05, 17.24], [-2.48, -0.0, 7.1], [-2.48, 1.41, 7.1], [-2.46, -0.0, 10.6], [-1.23, 0.71, 10.6], [-2.53, 0.02, 13.92], [-2.53, 1.44, 13.92], [-2.44, -0.04, 17.24], [-1.21, 0.67, 17.25], [-3.7, 2.12, 7.1], [-3.7, 3.54, 7.1], [-3.69, 2.12, 10.6], [-2.46, 2.83, 10.6], [-3.76, 2.15, 13.92], [-3.76, 3.57, 13.92], [-3.67, 2.09, 17.23], [-2.44, 2.8, 17.24], [-4.93, 4.25, 7.1], [-4.93, 5.67, 7.1], [-4.92, 4.25, 10.6], [-3.69, 4.96, 10.6], [-4.99, 4.28, 13.92], [-4.99, 5.69, 13.92], [-4.89, 4.22, 17.23], [-3.67, 4.93, 17.24], [-6.16, 6.38, 7.1], [-3.7, -0.71, 7.1], [-6.15, 6.38, 10.6], [-4.92, 7.09, 10.6], [-6.22, 6.4, 13.92], [-3.76, -0.69, 13.92], [-6.12, 6.34, 17.23], [-4.9, 7.05, 17.23], [-0.02, -0.0, 7.1], [-8.62, -0.71, 7.1], [-2.46, 8.51, 10.6], [-7.37, -1.42, 10.6], [-11.13, 6.4, 13.92], [-8.67, -0.69, 13.92], [-11.03, 6.34, 17.24], [-7.35, -1.45, 17.24], [-1.25, 2.12, 7.1], [-1.25, 3.54, 7.1], [-1.23, 2.12, 10.6], [-8.6, 0.71, 10.6], [-1.3, 2.15, 13.92], [-1.3, 3.57, 13.92], [-1.21, 2.09, 17.24], [-8.58, 0.67, 17.23], [-2.48, 4.25, 7.1], [-2.48, 5.67, 7.1], [-2.46, 4.25, 10.6], [-9.83, 2.83, 10.6], [-2.53, 4.28, 13.92], [-2.53, 5.69, 13.92], [-2.44, 4.21, 17.25], [-9.8, 2.8, 17.24], [-3.7, 6.38, 7.1], [-3.7, 7.79, 7.1], [-3.69, 6.38, 10.6], [-2.46, 7.09, 10.6], [-3.76, 6.4, 13.92], [-3.76, 7.82, 13.92], [-3.66, 6.34, 17.23], [-2.44, 7.05, 17.24], [-3.89, 1.57, 30.13], [-5.42, -1.09, 30.37], [-5.42, -1.09, 27.22], [-3.89, 1.57, 27.14], [-3.88, 1.57, 24.03], [-5.42, -1.08, 24.11], [-5.42, -1.09, 21.07], [-3.89, 1.57, 20.9], [-5.12, 5.83, 30.13], [-6.65, 3.17, 30.37], [-6.65, 3.17, 27.22], [-5.11, 5.83, 27.14], [-5.11, 5.83, 24.04], [-6.65, 3.17, 24.11], [-6.65, 3.17, 21.07], [-5.12, 5.83, 20.9], [-8.19, 0.51, 30.13], [-1.12, -0.02, 30.37], [-1.12, -0.02, 27.22], [-8.18, 0.51, 27.14], [-8.18, 0.51, 24.04], [-1.12, -0.02, 24.11], [-1.13, -0.02, 21.07], [-8.19, 0.51, 20.9], [-9.41, 4.77, 30.13], [-2.35, 4.23, 30.37], [-2.35, 4.23, 27.22], [-9.41, 4.76, 27.14], [-9.41, 4.76, 24.03], [-2.35, 4.23, 24.11], [-2.35, 4.23, 21.07], [-9.41, 4.76, 20.9]], "largest_force_eV_per_A": 0.115}, "notes_on_the_results": {"warnings": ["C has few states at its Fermi level, which its faces, strain or doping can therefore move, and it's calculated without spin–orbit coupling. On this k-mesh its slab shows a gap of 0.11 eV, within which that level is unsure, and the standard errors allow half of it.", "GdSb has few states at its Fermi level, which its faces, strain or doping can therefore move, and it's calculated without spin–orbit coupling."]}, "run_times": ["structure search with the learned potential PET-MAD and D3 (152 atoms): 875 s on 16 vCPUs (AMD EPYC).", "r²SCAN+rVV10 relaxation of a slab in our DFT code, 3 runs (32 to 152 atoms): 116 to 2,473 s each on 16 vCPUs (AMD EPYC, Intel Xeon).", "r²SCAN+rVV10 single point of a slab in our DFT code (152 atoms): 614 s on 60 vCPUs (Intel Xeon).", "r²SCAN+rVV10 relaxation of a slab in our DFT code (120 atoms): 199 s on 16 vCPUs (Intel Xeon).", "r²SCAN+rVV10 single point of a slab in our DFT code (120 atoms): 248 s on 16 vCPUs (AMD EPYC).", "r²SCAN+rVV10 single point of a slab in our DFT code (32 atoms): 308 s on 16 vCPUs (Intel Xeon)."]}